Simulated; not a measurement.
{"formula": "Fe2VGa", "space_group": "Fm-3m", "property": "altermagnetism and spin splitting", "method": {"name": "r²SCAN", "program": "dft", "known_error": "Its classing of a given order agreed with a second analysis for all 137 antiferromagnets in our tests, so it is as sure as the calculated order and structure."}, "notes": ["The remaining notes are on the crystal's structure and ground state.", "r²SCAN puts the magnetic metals Cr, Fe and Co too low in energy beside many of their compounds, so one that has been made can seem unstable, most of all where that element is among its competing phases.", "r²SCAN can give a metal moments that are too large, or that the real one lacks, and can choose the wrong order."], "caution": "The crystal's structure or ground state is in some doubt; see the notes after the results.", "values": {"is_altermagnet": false, "largest_spin_moment_within_a_sphere_μB": 2.19}, "structure": {"cell": {"a": 5.794}, "sites": [["Fe", "8c", 0.25, 0.25, 0.25], ["V", "4a", 0, 0, 0], ["Ga", "4b", 0.5, 0.5, 0.5]], "relaxed_in": "r²SCAN", "starting_structure": "a calculated one from the Materials Project"}, "ground_state": {"method": "r²SCAN", "program": "dft", "energy_above_hull_meV_per_atom": 16, "magnetic_order": "antiferromagnetic"}, "notes_on_the_results": {"notes": ["In the calculated order, spins are opposed in 1/3 of the Fe–Fe pairs at 2.90 Å and in 2/3 at 4.10 Å. The real crystal's pattern can be another.", "It isn't an altermagnet, since a translation takes one spin's atoms to the other's, which makes the two spins' bands the same at every k-point. None of the orders that were searched is one.", "The remaining notes are on the crystal's structure and ground state.", "In its magnetic order, a distortion strains the crystal by up to 0.8%, which is averaged out in the structure that is given."]}}